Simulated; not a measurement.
{"material": "amorphous Sb₄₀Ge₂₄Se₃₆", "family": "infrared chalcogenide glasses", "design": {"base": "Ge", "second": "Se", "second_percent": 36, "third": "Sb", "third_percent": 40, "fourth": null, "fourth_percent": 0}, "nominal_atomic_percent": {"Ge": 24.0, "Sb": 40.0, "Se": 36.0}, "method": "One cell of this glass, which learned potentials quenched from the melt and DFT then relaxed. One cell's values scatter about the glass's. The melts were cooled under a load, which was chosen to bring six trial glasses near their measured densities. So fast a quench leaves more disorder than a real glass has, and the composition may really crystallise or unmix. VASP then calculated the cells in r²SCAN+rVV10 at one k-point, without spin. A learned potential proposes how the ions follow a strain or a field, and directions in which it slides are pinned. That can leave one cell's modulus a fifth too high. The moduli are Voigt's averages, an upper bound. Neighbours are counted within 0.4 Å of the sum of their covalent radii but not across four-membered rings, and their means are over the atoms. The mean bond length averages each kind of bond's median. The formation energy is from the elements' crystals and molecules, with no correction. The electrons' responses are plain r²SCAN's. The spectrum is of independent electrons on a finer mesh, with the empty bands raised by HSE06's shift. Tauc's line is fitted where α is 100,000 to 400,000 per cm. The index is at 1550 nm, from that spectrum alone. The index leaves out the defects' absorption, below the Tauc gap or under 0.25 eV in r²SCAN. A nearly gapless cell's index can be a fifth from the others'.", "check_against_measurements": {"summary": "Against measurements on chalcogenide films and glasses, this method's mean error, and its root-mean-square error in a change, were: density 3% low and 4% (32 cases, and 1 with no value); Young's modulus 14% low and 20% (32 cases); index 7% high and 11% (18 cases); dielectric constant κ 4% high and 24% (8 cases, and 2 with no value); Tauc gap 22% low and 29% (27 cases). Over amorphous materials of all sorts, they were 1% high and 2% for 50 bond lengths, and 1% high and 13% for 53 coordination numbers. Between like materials the Tauc gap did no better than predicting no change. There were too few cases to judge dielectric constant κ. No formation energy or thermal conductivity was compared.", "properties": {"density": {"bar": "met", "least_change_taken_as_resolved": "10%"}, "Young's modulus": {"bar": "missed, with an error in a change of 20%, against a bar of 13% and 44% for predicting no change", "least_change_taken_as_resolved": "22%"}, "refractive index": {"bar": "missed, with an error in a change of 11%, against a bar of 3.5% and 22% for predicting no change", "least_change_taken_as_resolved": "13%"}, "mean bond length": {"bar": "missed, with an error in a change of 2.7% among films, against a bar of 2% and 22% for predicting no change", "least_change_taken_as_resolved": "4%"}, "mean coordination number": {"bar": "missed, with an error in a change of 13% (15% among films), against a bar of 10% and 69% for predicting no change", "least_change_taken_as_resolved": "17%"}}, "failed": {"Tauc gap, between like materials": "an error in a change of 29%, against a bar of 9% and 24% for predicting no change"}}, "atoms_in_the_cell": {"Ge": 24, "Sb": 40, "Se": 36}, "density_g_per_cm3": 5.24, "youngs_modulus_gpa": 26.897, "mean_coordination": 2.88, "mean_bond_length_angstrom": 2.632, "formation_energy_ev_per_atom": -0.041, "refractive_index": 4.034, "tauc_gap_ev": 0.863, "bulk_modulus_gpa": 18.548, "shear_modulus_gpa": 10.688, "hse06_gap_between_levels_at_gamma_ev": 0.586, "failures": ["It gave no response to a field. Its Born charges missed their sum rule by over 0.1 e an atom, as a stalled run's can, and it is left out."], "structure_from_the_learned_potential": {"cubic_cell_side_angstrom": 14.277, "positions_angstrom": {"Ge": [[1.967, 0.519, 12.988], [13.377, 8.636, 11.031], [2.961, 12.314, 3.4], [2.385, 8.914, 3.508], [9.739, 0.042, 2.854], [3.126, 9.117, 5.877], [2.31, 7.478, 12.224], [13.312, 4.337, 3.553], [10.076, 9.255, 13.657], [13.392, 8.121, 13.427], [5.711, 7.737, 8.638], [5.169, 13.956, 11.649], [1.674, 12.369, 5.605], [9.293, 9.897, 5.528], [11.243, 1.403, 0.442], [11.801, 10.542, 10.881], [10.915, 7.976, 2.595], [13.962, 1.251, 12.265], [9.049, 1.841, 5.952], [11.534, 5.32, 5.091], [13.751, 5.945, 8.166], [6.37, 0.053, 4.264], [12.958, 10.467, 5.098], [8.766, 12.226, 6.314]], "Sb": [[13.485, 3.226, 8.017], [13.692, 3.541, 10.966], [11.773, 10.605, 8.165], [5.292, 10.603, 5.292], [2.732, 3.613, 5.582], [4.574, 6.829, 14.251], [6.846, 6.206, 1.661], [7.114, 8.503, 5.033], [7.619, 5.311, 6.479], [4.886, 5.809, 3.744], [7.654, 2.007, 13.723], [11.394, 0.519, 8.962], [4.455, 10.338, 2.533], [5.833, 3.088, 7.037], [13.638, 13.013, 9.086], [1.154, 4.994, 12.728], [12.2, 13.621, 11.493], [2.31, 6.428, 2.584], [11.284, 4.77, 11.795], [1.308, 1.47, 4.264], [14.264, 9.884, 2.774], [2.914, 11.511, 14.085], [4.38, 3.148, 2.782], [10.171, 8.301, 7.512], [10.687, 10.534, 3.399], [10.576, 13.988, 5.376], [10.144, 4.032, 7.022], [4.931, 4.419, 12.725], [9.673, 12.396, 8.781], [2.292, 13.023, 9.385], [7.359, 5.774, 9.318], [12.629, 7.468, 6.243], [1.991, 5.971, 9.146], [3.788, 6.789, 7.016], [2.079, 3.165, 8.313], [12.898, 5.572, 14.127], [6.283, 13.164, 6.667], [8.306, 11.017, 0.32], [6.503, 7.699, 12.313], [7.729, 11.061, 10.82]], "Se": [[4.804, 2.543, 0.223], [9.928, 8.874, 11.316], [2.688, 14.09, 6.948], [11.066, 13.374, 1.107], [12.231, 10.098, 14.186], [7.566, 13.408, 2.436], [13.682, 12.874, 5.16], [6.863, 9.623, 7.859], [4.929, 13.302, 13.906], [3.2, 0.874, 10.743], [13.489, 2.002, 0.269], [5.267, 4.198, 9.353], [6.261, 10.178, 13.164], [7.638, 1.246, 7.83], [1.011, 5.519, 4.843], [12.266, 6.708, 9.968], [7.244, 2.315, 4.304], [1.289, 8.678, 14.152], [1.421, 12.747, 1.623], [9.738, 6.325, 3.863], [7.281, 8.667, 2.33], [1.847, 2.951, 2.147], [7.585, 4.466, 12.896], [13.27, 7.432, 2.666], [1.257, 12.472, 12.343], [8.859, 12.608, 12.58], [5.484, 12.33, 9.986], [10.237, 2.014, 12.673], [4.662, 8.454, 10.672], [10.016, 2.374, 2.231], [4.162, 0.139, 3.324], [1.552, 10.459, 7.078], [13.265, 2.369, 5.045], [6.801, 1.347, 11.353], [1.337, 8.845, 10.343], [10.057, 7.135, 0.462]]}}, "structure_relaxed_by_dft": {"cubic_cell_side_angstrom": 14.417, "positions_angstrom": {"Ge": [[1.889, 0.464, 13.174], [13.538, 8.755, 11.088], [2.993, 12.407, 3.543], [2.363, 8.986, 3.628], [9.763, 0.009, 2.871], [3.172, 9.207, 5.998], [2.383, 7.477, 12.279], [13.477, 4.397, 3.551], [10.264, 9.421, 13.776], [13.558, 8.194, 13.487], [5.876, 7.905, 8.675], [5.096, 14.085, 11.82], [1.663, 12.464, 5.721], [9.441, 9.981, 5.485], [11.223, 1.438, 0.431], [11.922, 10.662, 10.974], [11.076, 8.073, 2.574], [14.003, 1.257, 12.446], [9.126, 1.795, 6.068], [11.72, 5.396, 5.121], [13.985, 5.983, 8.295], [6.39, 0.006, 4.331], [13.142, 10.497, 5.011], [8.897, 12.307, 6.297]], "Sb": [[13.727, 3.262, 8.245], [13.881, 3.562, 11.152], [11.825, 10.648, 8.261], [5.386, 10.636, 5.316], [2.723, 3.547, 5.564], [4.657, 6.973, 14.357], [6.911, 6.298, 1.654], [7.263, 8.567, 4.977], [7.755, 5.268, 6.516], [4.985, 5.827, 3.748], [7.65, 2.049, 13.839], [11.454, 0.43, 9.11], [4.454, 10.417, 2.596], [6.003, 3.066, 7.256], [13.73, 13.091, 9.322], [1.166, 5.048, 12.921], [12.244, 13.777, 11.684], [2.378, 6.513, 2.637], [11.458, 4.934, 11.83], [1.232, 1.454, 4.227], [0.053, 9.976, 2.651], [2.872, 11.614, 14.284], [4.422, 3.159, 2.777], [10.259, 8.368, 7.51], [10.849, 10.637, 3.34], [10.654, 14.123, 5.37], [10.291, 4.039, 7.022], [4.886, 4.501, 12.876], [9.693, 12.461, 8.838], [2.198, 13.216, 9.438], [7.589, 5.952, 9.306], [12.818, 7.522, 6.351], [2.153, 6.015, 9.225], [3.922, 6.874, 7.092], [2.186, 3.234, 8.328], [13.015, 5.658, 14.218], [6.374, 13.125, 6.659], [8.5, 11.225, 0.284], [6.617, 7.818, 12.422], [7.69, 11.178, 10.954]], "Se": [[4.73, 2.6, 0.193], [10.011, 9.047, 11.436], [2.663, 14.253, 7.042], [11.102, 13.528, 1.089], [12.445, 10.205, 14.327], [7.57, 13.541, 2.46], [13.808, 12.932, 5.269], [6.99, 9.815, 7.901], [4.813, 13.501, 14.092], [3.125, 0.868, 10.905], [13.475, 2.091, 0.284], [5.506, 4.363, 9.495], [6.403, 10.255, 13.386], [7.816, 1.218, 8.027], [1.114, 5.547, 4.876], [12.372, 6.796, 10.029], [7.298, 2.267, 4.467], [1.364, 8.651, 14.204], [1.45, 12.843, 1.742], [9.913, 6.432, 3.884], [7.343, 8.802, 2.348], [1.864, 2.965, 2.152], [7.57, 4.526, 13.027], [13.408, 7.529, 2.682], [1.163, 12.547, 12.58], [8.853, 12.798, 12.648], [5.447, 12.473, 10.16], [10.176, 2.09, 12.835], [4.857, 8.634, 10.723], [10.003, 2.347, 2.265], [4.2, 0.093, 3.361], [1.593, 10.546, 7.206], [13.365, 2.421, 5.001], [6.691, 1.376, 11.51], [1.357, 8.845, 10.372], [10.144, 7.292, 0.44]]}}, "run_times": ["melt and quench on a learned NEP in LAMMPS, and an anneal on PET-MAD-S 1.6, 6 runs (100 atoms): 904 to 1,227 s each on 4 vCPUs (AMD EPYC).", "r²SCAN+rVV10 relaxation in VASP, 6 runs (100 atoms): 473 to 1,339 s each on 16 vCPUs (AMD EPYC).", "r²SCAN response to a field in VASP, 4 runs (100 atoms): 1,462 to 3,258 s each on 16 vCPUs (AMD EPYC, Intel Xeon).", "r²SCAN+rVV10 elastic constants in VASP, 6 runs (100 atoms): 624 to 1,085 s each on 16 vCPUs (AMD EPYC, Intel Xeon).", "HSE06 levels in VASP, 4 runs (100 atoms): 175 to 223 s each on 16 vCPUs (AMD EPYC, Intel Xeon).", "r²SCAN optical spectrum in VASP, 4 runs (100 atoms): 377 to 612 s each on 16 vCPUs (AMD EPYC).", "r²SCAN+rVV10 force constants in VASP, 3 runs (100 atoms): 363 to 446 s each on 16 vCPUs (AMD EPYC, Intel Xeon)."]}